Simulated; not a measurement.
{"formula": "C4H4CdN6S4", "space_group": "C2/c", "property": "effective masses", "method": {"name": "r²SCAN+rVV10 without spin–orbit coupling or phonons, as the bare bands' conductivity masses, averaged over each edge's carriers at 300 K", "program": "The DFT code and BoltzTraP2 26.3.1", "known_error": "We have no test on bands as narrow as its holes', whose masses depend strongly on the functional, and whose real carriers often hop as small polarons, while in our tests the electrons' masses of 12 semiconductors were 8% off HSE06's."}, "notes": ["A carrier's mass is the harmonic mean over directions.", "The distance to the next band is the least at one k-point, among the states within 0.1 eV of the edge.", "Coordinates of k are in the reciprocal axes of the conventional cell.", "The remaining notes are on the crystal's structure and ground state.", "The gap in r²SCAN+rVV10 is typically 20 to 30% too narrow, by our tests."], "structure": {"cell": {"a": 12.344, "b": 10.803, "c": 7.709, "beta": 93.05}, "sites": [["Cd", "4e", 0, 0.0816, 0.25], ["C", "8f", 0.1115, 0.3789, 0.6273], ["C", "8f", 0.1241, 0.1576, 0.58], ["N", "8f", 0.0543, 0.3411, 0.4874], ["N", "8f", 0.0631, 0.2169, 0.4632], ["N", "8f", 0.117, 0.4964, 0.6786], ["H", "8f", 0.0611, 0.4417, 0.1274], ["H", "8f", 0.1635, 0.4811, 0.2856], ["S", "8f", 0.1497, -0.001, 0.0668], ["S", "8f", 0.1789, 0.2578, 0.7397]], "relaxed_in": "r²SCAN+rVV10", "starting_structure": "a measured one from the Crystallography Open Database"}, "values": {"electron_mass_mₑ": 2.3, "electron_masses_by_direction_mₑ": {"at 28° from the normal to the ab plane": 1.5, "at 3° from [10−1]": 2.2, "along b": 4.8}, "electron_density_of_states_mass_mₑ": 3.3, "effective_density_of_conduction_states_at_300_K_per_cm3": 1.5e+20, "conduction_bottom_at": "near k = (0.47, 0, −0.41)", "distance_to_the_next_conduction_band_eV": 0.13, "hole_mass_mₑ": 5.1, "hole_masses_by_direction_mₑ": {"at 4° from [10−1]": 2.9, "along b": 5.9, "at 27° from the normal to the ab plane": 13}, "hole_density_of_states_mass_mₑ": 5.9, "effective_density_of_valence_states_at_300_K_per_cm3": 3.6e+20, "valence_top_at": "Γ", "distance_to_the_next_valence_band_eV": 0.02}, "ground_state": {"method": "r²SCAN+rVV10", "program": "dft", "energy_above_hull_meV_per_atom": 215, "magnetic_order": "none"}, "run_times": {"this_property": ["r²SCAN+rVV10 single point with band energies, 7 runs (38 atoms, 24 k-points): from 7 s (bands at 1 k-point) to 44 s (bands at 320 k-points) on 16 vCPUs (AMD EPYC), summing to 2.7 min.", "BoltzTraP2, band interpolation and Boltzmann transport (38 atoms, 7 bands, 548 irreducible k-points): 24 s on 4 vCPUs (AMD EPYC).", "Together these used 45 vCPU-minutes."]}}